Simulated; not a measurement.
{"formula": "Ba2AgN", "space_group": "Cmcm", "property": "electric field gradients and quadrupole couplings", "method": {"name": "r²SCAN+rVV10", "program": "dft", "known_error": "In our tests on 74 crystals, 83 quadrupole couplings of various elements lay typically 10% from the measured ones, and within 25% four times in five, though small ones can be far off."}, "notes": ["The gradients are for atoms at rest. Vzz is the tensor's principal value of largest size. A coupling is the size of eQVzz/h, for the isotope's tabulated quadrupole moment Q (Stone, IAEA, INDC(NDS)-0833, 2021). A site's number counts its element's sites in the structure's order."], "caution": "Some of these results are doubtful; see the notes after them.", "structure": {"cell": {"a": 3.851, "b": 20.323, "c": 5.631}, "sites": [["Ba", "4c", 0, 0.1026, 0.25], ["Ba", "4c", 0, 0.2874, 0.25], ["Ag", "4c", 0, 0.4645, 0.25], ["N", "4c", 0, 0.6941, 0.25]], "relaxed_in": "r²SCAN+rVV10", "starting_structure": "a calculated one from the Open Quantum Materials Database"}, "values": {"sites": {"Ba1": {"Vzz_1e21_V_per_m2": 13.5, "asymmetry": 0.14, "isotope": "137Ba", "quadrupole_coupling_size_MHz": 77.1, "highest_NQR_line_MHz": 38.7}, "Ba2": {"Vzz_1e21_V_per_m2": -19.7, "asymmetry": 0.77, "isotope": "137Ba", "quadrupole_coupling_size_MHz": 112, "highest_NQR_line_MHz": 61.4}, "Ag": {"Vzz_1e21_V_per_m2": 3.96, "asymmetry": 0.89}, "N": {"Vzz_1e21_V_per_m2": -0.3, "asymmetry": 0.5, "Vzz_axis": "along a", "isotope": "14N", "quadrupole_coupling_size_MHz": 0.149, "highest_NQR_line_MHz": 0.13}}}, "ground_state": {"method": "r²SCAN+rVV10", "program": "dft", "energy_above_hull_meV_per_atom": 46, "magnetic_order": "none"}, "notes_on_the_results": {"notes": ["By Löwdin's projections, N's p orbital along the axis of Vzz holds 1.36 electrons, and the two across it 1.37 each on average. These counts move charge from anions to cations, so they compare only between sites with like neighbours, and to about 0.03 electron. In our tests an imbalance of under 0.2 electron followed the gradient poorly.", "At Ba1, Ba2 and Ag, a coarser mesh of k-points may change the gradient by up to a quarter, or by 0.04 × 10²¹ V/m² where it is small.", "Where the asymmetry is near 1, Vzz's sign and axis say little.", "The remaining notes are on the crystal's structure and ground state.", "The ground state's bands, in r²SCAN+rVV10, touch or overlap only slightly, and that functional can close a real gap."]}, "run_times": {"this_property": ["r²SCAN+rVV10 single point with electric field gradients, 2 runs (8 atoms): 19 s (960 k-points) and 22 s (1,800 k-points) on 16 vCPUs (AMD EPYC).", "r²SCAN+rVV10 single point (8 atoms, 450 k-points): 14 s on 16 vCPUs (AMD EPYC).", "Together these used 15 vCPU-minutes."]}}